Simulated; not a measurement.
{"material": "amorphous Ti₀.₇Si₀.₃O₂ on monolayer WS₂", "family": "amorphous insulators on monolayer channels", "design": {"channel": "WS2", "host": "Ti", "guest": "Si", "share": 0.3, "nitrogen": 0}, "what": "band alignment of amorphous Ti₀.₇Si₀.₃O₂ and monolayer WS₂, as the mean of 14 stacks", "method": "A stack is periodic, with one perfect trigonal prismatic sheet of 12 formula units between the two faces of a film of the insulator. The film was melted and quenched alone by the learned potential PET-MAD, with every mass set to 25 u, and four hydrogens on each face, which extra anions balance (two H₂O in an oxide). Restraints kept it within 21 Å, the anions apart, and each hydrogen on an anion near its face. That potential, with D3's dispersion, laid the sheet on the film and set the stack's height. Then r²SCAN+rVV10 relaxed its atoms for up to about eight steps at Γ, and r²SCAN at one other k-point lined up the sheet and the film's middle by the potentials at their atoms. The insulator's edges are medians over 6 cells of the glass alone, which PET-MAD quenched and r²SCAN relaxed. They are from PBE0 with 1/ε∞ of exact exchange, in one snapshot of PET-MAD's zero-point and 300 K vibrations. The sheet is cut from the 2H crystal, as r²SCAN+rVV10 relaxes that. Its edges are the free sheet's in HSE06, each moved as spin–orbit coupling moves r²SCAN's. The code is our DFT code, but for the crystal, the spin–orbit shifts and the glass's ε∞, which are VASP's. VASP is version 6.6.1, in our patched build r9 for the channel, and our patched build r10 for the permittivity. Stacks and cells of the glass are tested by their structures, with limits of our own, and those that fail are left out of the means. A stack fails if its film flew apart in the melt, if its film is polarised, if it holds a molecule of N₂, or if it partly crystallised. A cell of the glass fails for either of the last two reasons, and also counts as partly crystallised if neighbouring cations' bond-order vectors q₆ overlap by over 0.5 on average. One with a bond between two anions is also run in r²SCAN on 2×2×2 k-points, and fails unless it has a gap of at least 0.5 eV there. Any that fail several tests are counted under only one. The method's own check against measurements was made without these tests. A film counts as polarised if its ions' formal charges, such as −2 for O, add up to a dipole of over 15 e Å, or if its potential varies by over 1 eV with depth. That potential is r²SCAN's at the atoms, less the bulk glass's, averaged over each of six layers 3 Å deep, and without the part that the two surfaces share in the median of this design's films. In 5 of the 6 cells of the glass that count, the conduction edge passes over a different number of empty levels in the snapshot than at rest, so its shift with the vibrations is partly a change of level. PET-MAD gives forces in two ways, as the gradient of its energy and by a quicker direct prediction, which needn't agree with it. The glass alone was quenched with the gradient. The stacks, and the glasses in the method's own check against measurements, were quenched with the direct forces. The optical permittivity is from r²SCAN in VASP.", "check_against_measurements": {"summary": "This method failed its check, against 20 barriers for holes by photoemission on MoS₂ and WS₂ of one or more layers. A change of insulator was 1.31 eV off (root mean square), where 0.5 was allowed and predicting no change gives 1.28. The values were 1.0 eV off, and the worst, one each of TiO₂ and ZnO, 2.5 eV. Three changes of channel on silica were 0.95 eV off, against 0.57. Six conduction edges by internal photoemission were from 0.4 eV too low to 1.4 eV too high. These figures are from before hydrogen was tethered to the anions in the melt. The channel's gap, which the barrier for electrons subtracts, is unchecked, as are the density, the permittivity and the bonds.", "properties": {}}, "caveats": ["A stack has a gap if r²SCAN gives it over 0.3 eV at its one k-point. The others are averaged in, and the mean is unsound if they are the majority.", "By our own rule, a cell is partly crystallised if its cations' strongest Bragg peak is over half a perfect crystal's. Glassy ones have 0.15 to 0.4 of it, and some lie between.", "The hybrid's gaps of these glasses can miss those of real films by about 2 eV either way. Silica's is 9.9 eV against a measured 8.9 (Afanas'ev and Stesmans, 2000).", "The quick quench leaves defects in some films, such as molecules of water, or silicon with under four anions."], "caution": "Some of these results are doubtful; see the notes after them.", "percent_of_stacks_with_a_gap": 100.0, "channel_gap_ev": 2.09, "values": {"electron_barrier_ev": 0.658, "hole_barrier_ev": 3.223, "insulator_gap_ev": 5.971, "density_g_cm3": 2.544, "optical_permittivity": 3.26}, "standard_errors_of_sampling": {"electron_barrier_ev": 0.124, "hole_barrier_ev": 0.115, "insulator_gap_ev": 0.158, "density_g_cm3": 0.046, "optical_permittivity": 0.069}, "standard_deviation_between_stacks_ev": 0.331, "with_the_glass_edges_from": {"r2scan": {"electron_barrier_ev": -0.367, "hole_barrier_ev": 1.992}, "hse06": {"electron_barrier_ev": 0.122, "hole_barrier_ev": 2.693}, "dielectric_dependent_pbe0_at_rest": {"electron_barrier_ev": 0.702, "hole_barrier_ev": 3.462}}, "tests_of_the_structures": {"stacks": {"calculated": 16, "passed": 14, "polarised": 2}, "cells_of_the_glass": {"calculated": 6, "passed": 6}}, "estimate_for_four_sheets": {"how": "No such stack was calculated. Four free sheets' edges are placed by the potentials at their outermost sheet's atoms, in the monolayer's line-up. They are from a 6×6 k-mesh, which can widen the gap by about 0.1 eV.", "electron_barrier_ev": 0.693, "hole_barrier_ev": 3.604, "channel_gap_ev": 1.674}, "definitions": "The barrier for holes is the channel's valence edge less the insulator's, and that for electrons is the insulator's conduction edge less the channel's. By our own rule, the glass's valence edge passes over one filled level for every 20 anions, which in oxides usually puts it 0.2 to 0.7 eV under the highest, and with nitrogen can put it further. Its conduction edge passes over up to as many empty levels that are spread over fewer than ten atoms.", "notes_on_the_results": {"caveats": ["The barriers rest on the dipoles of the film's faces, which the potential and the assumed amount of hydrogen set, and the standard errors leave that out. The potential feels no long-range field, and nothing keeps a film unpolarised. So a stack's barriers are for the film's middle, between faces whose own can differ by up to 1 eV in the stacks that count. An insulator that is grown on a sheet may meet it quite differently, and its screening of the sheet's gap isn't included."]}, "run_times": ["r²SCAN and HSE06 on the channel in our DFT code, 2 runs (3 to 12 atoms): 22 to 28 s each on 16 vCPUs (AMD EPYC, Intel Xeon).", "melt and quench of the film with PET-MAD, 16 runs (132 atoms): 2,001 to 2,601 s each on 4 vCPUs (AMD EPYC).", "relaxation of the sheet on the film with PET-MAD and D3, 16 runs (168 atoms): 428 to 1,498 s each on 4 vCPUs (AMD EPYC).", "r²SCAN+rVV10 relaxation of the stack in our DFT code, 16 runs (168 atoms): 64 to 154 s each on 16 vCPUs (AMD EPYC, Intel Xeon).", "melt, quench and vibrations of the glass with PET-MAD, on its energy's gradient, 6 runs (108 atoms): 2,874 to 3,163 s each on 4 vCPUs (Intel Xeon).", "r²SCAN relaxation of the glass in our DFT code, 6 runs (108 atoms): 190 to 304 s each on 16 vCPUs (AMD EPYC).", "levels of the glass in our DFT code, once with HSE06 and twice with dielectric-dependent PBE0, 6 runs (108 atoms): 334 to 1,108 s each on 16 vCPUs (AMD EPYC, Intel Xeon)."]}